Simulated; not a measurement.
{"step": "Zr(cyclo[C(CH2)CHCHCHCH])* → Zr* + cyclo[C(CH2)CHCHCHCH]*", "face": "ZrSi₂(021)", "about": "Part of a network of reactions for the thermal atomic layer deposition of ZrSi2 on itself. The slab was cut from the crystal at rev-vdW-DF2's lattice (a = 3.698, b = 14.789, c = 3.674 Å), and is 8.9 Å thick, with its lowest 56% of atoms held and Si outermost. In rev-vdW-DF2 it had the lowest surface energy, by only 2.8%, of 36 endings of 9 low-index faces that aren't polar, each in its smallest cell, at chemical potentials midway between those of the film's equilibria with its two neighbouring solids. In rev-vdW-DF2's tests of this slab with Cl, CO and an adatom, a finer k-mesh than the energies' moved an energy of adsorption by up to 0.02 eV (1.3%), a wider cell (where the site was the same) by 0.03 eV (2.3%), and more held layers by 0.10 eV (7.1%), where the percentages are of those energies' mean size. By rev-vdW-DF2's static energies this ending would take up more Si even at the film's Si-poor limit, so a lone fragment here binds to a face that would probably be partly covered.", "method": "Plane-wave PAW DFT in our DFT code. rev-vdW-DF2 made the structures and vibrations, from starts that learned potentials proposed, and r²SCAN+rVV10, optB88-vdW and RPBE are single points on those structures. optB88-vdW is close kin to rev-vdW-DF2, so their agreement shows little, and RPBE has no dispersion, so it binds large fragments too weakly. A star marks what is adsorbed. Each fragment is alone in its cell on a clean face, where a film that grows is crowded and rough. Energies are electronic, with no zero-point energy unless they say so. The slab is Zr18Si36, with its lowest 30 atoms held, in a cell of 0.92 nm² by 25 Å, with a dipole correction. Its k-mesh is 2×2 shifted for structures and 3×3 for energies, which are extrapolated from a Gaussian smearing of 0.2 eV. Each energy had a search for lower electronic states. rev-vdW-DF2's also tested for a magnet, and the other methods have spin only where it found one. Wavenumbers are with the slab held still, so by the reduced mass the stretch of a bond to one of its atoms is too low, by up to about half where that atom is much the lighter. Reactants and products are each at their lowest found, and apart, from runs that aren't among those timed here. Atoms count as bonded within 1.22 times the sum of their covalent radii plus 0.1 Å, and hollows of different stacking aren't told apart.", "search": "The learned potential PET-MAD began 32 scans, and refined the lowest, which it also tried at 24 other places. Another learned potential climbed from 32 copies of the lowest tops. DFT tried 1 of the lowest paths, and a lower one may exist. Moves between sites and conformers are taken to be faster than the step. One calculator jumped between all these structures, which is the likely cause of any warning on its trajectory's energy.", "known_errors": ["Against 15 barriers of small molecules on Ru, Rh, Ir and NiAl, derived from measurements (three are those of functionals that match molecular beams, one of them RPBE), the mean absolute error was 0.41 eV (46% of the mean size) in rev-vdW-DF2, 0.50 (55%) in r²SCAN+rVV10, 0.35 (39%) in optB88-vdW and 0.16 (18%) in RPBE. On average rev-vdW-DF2 put the 7 from the gas 0.56 eV (77%) too low, the 5 splittings on the surface 0.29 eV (31%) too low and the 3 recombinations 0.28 eV (22%) too high. In rev-vdW-DF2, 29 differences between them of over 0.2 eV (0.87 on average) were 58% off, and 86% had the right sign. So rev-vdW-DF2 missed our pass mark (0.2 eV and 25%, with differences under 50% off and 85% right in sign). RPBE met it. Trends between faces are barely tested. No measured case had a halogen, a precursor or a large ligand, or was on Mo or a silicide.", "In all 26 whole reactions that were checked against tabulated enthalpies (of metal halides, carbonyls and RuO₄), all four methods put the way from the gaseous precursor to the film too far uphill, by a mean 1.6 to 1.9 eV a molecule (47% to 57% of the mean size). Their spread doesn't show this error, and how it's shared among the steps is unknown.", "A random 162 steps were searched again on PET-MAD alone, about three times as hard and from another seed. In rev-vdW-DF2 its top was over 0.1 eV lower (about 14% of a typical barrier) in 24, and that much higher in 11. Only 10 of the lower ones were converged saddles that lead to the products, and those were at most 0.5 eV lower.", "As a test of the program alone, VASP made r²SCAN+rVV10 single points on the same structures for 1099 steps of smaller fragments without spin. Its barriers differed from our DFT code's by a mean 0.004 eV (0.6% of their mean size), and by at most 0.03."], "outcome": "The top is a saddle that was converged on DFT's forces, with a negative curvature along its mode. DFT relaxations from its two sides gave the structures before and after it. Those could stop at 0.05 eV/Å, so either may be a shelf and no true minimum.", "top_above_the_reactants_eV": {"rev-vdW-DF2": 2.4, "r²SCAN+rVV10": 2.57, "optB88-vdW": 2.4, "RPBE": 2.68, "range": "0.28 eV, 11% of their mean size (0.17 eV without RPBE)"}, "reaction_energy_eV": {"rev-vdW-DF2": 1.51, "r²SCAN+rVV10": 1.54, "optB88-vdW": 1.56, "RPBE": 1.79, "range": "0.28 eV, 18% of their mean size (0.05 eV without RPBE)", "signs": "agree"}, "rates": {"about": "By transition-state theory, at kT/h over the highest in free energy of the top and the two sides, with no tunnelling, diffusion or count of equivalent paths. Where two fragments meet, a constant is per site, and is to be multiplied by both coverages. The adsorbate's atoms vibrate harmonically on a rigid slab, with imaginary modes and those under 50 cm⁻¹ raised to that, which understates the entropy of what is loosely bound.", "°C": [200, 300, 400], "forward": {"rev-vdW-DF2_zero_point_change_to_the_top_eV": -0.08, "rev-vdW-DF2_prefactor_over_the_top_at_300_°C_per_s": "8.3e+12", "log10_rate_constant_per_s": {"rev-vdW-DF2": [-11.8, -7.4, -4.4], "r²SCAN+rVV10": [-13.7, -9.0, -5.7], "optB88-vdW": [-11.9, -7.5, -4.4], "RPBE": [-14.8, -9.9, -6.5], "range": [3.0, 2.5, 2.1], "range_without_RPBE": [1.9, 1.6, 1.3]}}, "backward": {"rev-vdW-DF2_zero_point_change_to_the_top_eV": -0.03, "rev-vdW-DF2_prefactor_over_the_top_at_300_°C_per_s": "6.3e+12", "log10_rate_constant_per_s": {"rev-vdW-DF2": [3.6, 5.2, 6.4], "r²SCAN+rVV10": [2.0, 4.0, 5.3], "optB88-vdW": [4.0, 5.6, 6.7], "RPBE": [3.6, 5.2, 6.4], "range": [2.0, 1.6, 1.4], "range_without_RPBE": [2.0, 1.6, 1.4]}}}, "in_rev-vdW-DF2": {"apart": {"Zr(cyclo[C(CH2)CHCHCHCH])*": "Zr to 4 Si and 2 Zr; C to 1 Si", "Zr*": "Zr to 4 Si and 3 Zr", "cyclo[C(CH2)CHCHCHCH]*": "C to 1 Si (×2)"}, "along_the_path": {"before": {"eV_against_the_top_on_the_structures_mesh": -1.21, "parting_Zr1–C8_Å": 2.44, "bonded": "Zr to 4 Si and 2 Zr; C to 1 Si"}, "top": {"eV_against_the_top_on_the_structures_mesh": 0.0, "parting_Zr1–C8_Å": 2.87, "bonded": "Zr to 4 Si and 2 Zr; C to 1 Si"}, "after": {"eV_against_the_top_on_the_structures_mesh": -0.17, "parting_Zr1–C8_Å": 3.77, "bonded": "Zr to 4 Si and 3 Zr; C to 1 Si (×2); C to 1 Zr"}}, "at_the_top": {"bonds_to_the_slab_Å": {"Zr1–Si(s)": [2.58, 2.7, 2.77, 3.02], "Zr1–Zr(s)": [2.89, 3.11], "C2–Si(s)": [1.96]}, "own_bonds_Å": {"C2–C5": 1.49, "C5–C6": 1.43, "Zr1–C8": 2.87, "C6–C8": 1.42, "C8–C10": 1.44, "C5–C12": 1.41, "C10–C12": 1.44}, "bader_charge_e": 0.01, "bader_charges_e": {"Zr1": 1.08, "C2": -0.59, "C5": -0.04, "C6": -0.1, "C8": -0.19, "C10": -0.13, "C12": -0.12}, "work_function_eV": {"clean": 4.95, "with_it": 3.96}, "d_band_centre_of_the_bonded_atoms_when_clean_eV": 1.31, "largest_move_of_a_slab_atom_Å": 0.2, "wavenumbers_cm-1": "80i 75 91 109 122 139 176 191 238 309 491 554 626 635 653 696 712 766 768 819 919 992 1012 1031 1047 1101 1205 1221 1303 1324 1367 1390 1463 2917 2967 2996 3083 3100 3112", "structure_Å": "Zr1 0.00 0.00 0.68; C2 -2.08 -4.94 1.44; H3 -2.94 -5.57 1.72; H4 -1.20 -5.33 1.97; C5 -2.34 -3.51 1.80; C6 -1.35 -2.52 2.07; H7 -0.29 -2.74 2.24; C8 -1.99 -1.27 2.31; H9 -1.56 -0.42 2.86; C10 -3.41 -1.50 2.24; H11 -4.15 -0.83 2.67; C12 -3.59 -2.90 1.97; H13 -4.55 -3.42 1.98; Si(s) 0.65 -0.14 -2.01; Zr(s) 0.08 2.52 -1.14; Zr(s) -2.06 -0.72 -1.22; Si(s) 0.28 -2.27 -0.50; Si(s) 2.33 0.94 -0.30; Si(s) -2.36 1.79 0.08; Si(s) -1.72 -5.28 -0.45"}}, "run_times": ["a search for a fragment's poses with the learned potential PET-MAD (67 atoms): 479 s on 16 vCPUs (AMD EPYC).", "a search for a step's saddles with the learned potential PET-MAD (67 atoms): 1,394 s on 16 vCPUs (AMD EPYC).", "rev-vdW-DF2 search for a saddle and its ends in our DFT code, with the learned potential PET-MAD choosing the steps (67 atoms): 272 s on 16 vCPUs (AMD EPYC).", "rev-vdW-DF2 relaxation of a slab in our DFT code (54 atoms): 18 s on 16 vCPUs (AMD EPYC).", "rev-vdW-DF2 single point on a slab in our DFT code, with a search for lower electronic states, 3 runs (54 to 67 atoms): 11 to 298 s each on 16 vCPUs (AMD EPYC, Intel Xeon).", "r²SCAN+rVV10 single point on a slab in our DFT code, with a search for lower electronic states, 2 runs (54 to 67 atoms): 68 to 105 s each on 16 vCPUs (AMD EPYC, Intel Xeon).", "optB88-vdW single point on a slab in our DFT code, with a search for lower electronic states, 2 runs (54 to 67 atoms): 44 to 50 s each on 16 vCPUs (Intel Xeon).", "RPBE single point on a slab in our DFT code, with a search for lower electronic states, 2 runs (54 to 67 atoms): 16 to 58 s each on 16 vCPUs (AMD EPYC, Intel Xeon).", "searches for saddles and their ends with a learned potential, and not DFT (67 atoms): 48 s on one shared H100.", "rev-vdW-DF2 force constants of an adsorbate by finite differences in our DFT code, 3 runs (67 atoms): 187 to 354 s each on 16 vCPUs (AMD EPYC, Intel Xeon)."]}